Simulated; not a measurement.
{"formula": "AgTaO3", "space_group": "R3c", "property": "Bader charges", "method": {"name": "r²SCAN, with Bader's analysis of the density", "program": "our DFT code", "known_error": "In our tests on over 100 crystals, our DFT code's and VASP's mean charges of an element differed by 0.01 e in the median, and by about 0.3 e at most, in perchlorates, where our DFT code's match a calculation with all the electrons."}, "notes": ["A Bader charge is not an oxidation state: in a salt it's usually smaller, and in an alloy it also counts how the atoms share the space.", "Our own script averages the atoms' charges, and gives any maximum of the density on a bond between two like atoms of a non-metal or metalloid to those atoms.", "The values leave out spin–orbit coupling.", "The remaining notes are on the crystal's structure and ground state.", "The crystal's structure is within 0.1 Å of space group R-3c.", "r²SCAN puts Cu's and Ag's filled d levels too high, so such a compound's gap is typically 0.8 to 1.5 eV too narrow, and can close."], "structure": {"cell": {"a": 5.522, "c": 13.766}, "sites": [["Ag", "6a", 0, 0, 0], ["Ta", "6a", 0, 0, 0.2511], ["O", "18b", -0.0006, 0.4417, 0.4982]], "relaxed_in": "r²SCAN", "starting_structure": "a measured one from the Crystallography Open Database"}, "values": {"mean_charges_e": {"Ag": 0.71, "Ta": 3.06, "O": -1.26}, "mean_basin_volumes_Å3": {"Ag": 16.4, "Ta": 8.8, "O": 11.8}}, "ground_state": {"method": "r²SCAN", "program": "our DFT code", "energy_above_hull_meV_per_atom": 0, "magnetic_order": "none"}, "run_times": {"this_property": ["Our DFT code, r²SCAN single point with Bader charges (10 atoms, 7×7×7 k-mesh): 18 s on 4 vCPUs (AMD EPYC)."]}}